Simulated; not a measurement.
{"formula": "La2GaTe", "space_group": "P4/mmm", "property": "relaxed structure and formation energy", "method": {"name": "r²SCAN+rVV10", "program": "dft"}, "notes": ["A learned potential took the relaxation's first steps, and DFT finished it. No distortion of lower symmetry was looked for, except any that an order of spins or orbitals brings, so the crystal may be unstable against one.", "The values with spin–orbit coupling rest on a further run, with no atom moved. All the others leave it out.", "The hull is built from a list of measured and predicted phases of these elements, in the same method. Most of those were relaxed by a learned potential and then loosely by DFT, which in a few left the potential's cell as it was.", "The states at the Fermi level are averaged over about 0.1 eV.", "A label such as La1 counts that element's sites, in the structure's order.", "The formation energy is relative to double hcp La, α-Ga and trigonal Te."], "structure": {"cell": {"a": 4.513, "c": 6.37}, "sites": [["La", "1a", 0, 0, 0], ["La", "1d", 0.5, 0.5, 0.5], ["Ga", "1b", 0, 0, 0.5], ["Te", "1c", 0.5, 0.5, 0]], "relaxed_in": "r²SCAN+rVV10", "before_relaxation": {"source": "a calculated one from the Open Quantum Materials Database", "space_group": "P4/mmm", "cell": {"a": 4.514, "c": 6.38}, "sites": [["La", "1a", 0, 0, 0], ["La", "1d", 0.5, 0.5, 0.5], ["Ga", "1b", 0, 0, 0.5], ["Te", "1c", 0.5, 0.5, 0]]}}, "values": {"formation_energy_eV_per_atom": -1.174, "energy_above_hull_meV_per_atom": 114, "cohesive_energy_eV_per_atom": 4.67, "band_gap_eV": 0.0, "states_at_fermi_level_per_eV_per_atom": 0.75, "unenhanced_sommerfeld_coefficient_mJ_per_K2_per_mol_of_atoms": 1.77, "density_g_per_cm3": 6.08, "volume_Å3_per_atom": 32.44, "magnetic_order": "none", "formation_energy_with_spin_orbit_eV_per_atom": -1.173, "band_gap_with_spin_orbit_eV": 0.0, "states_at_fermi_level_with_spin_orbit_per_eV_per_atom": 0.75, "dimensions_of_bonding": 3, "is_polar": false, "nearest_neighbours_Å": {"La–Ga": 3.18, "La–Te": 3.18}, "neighbours": {"La1": "2 Ga at 3.18 Å and 4 Te at 3.19 Å", "La2": "2 Te at 3.18 Å and 4 Ga at 3.19 Å", "Ga": "6 La (2 at 3.18 and 4 at 3.19 Å) [octahedron]", "Te": "6 La (2 at 3.18 and 4 at 3.19 Å) [TeLa₆ octahedron]"}, "lowest_mixture_of_other_formulas": [{"formula": "La6GaTe5", "space_group": "C2/m", "share_of_atoms": 0.474, "formation_energy_eV_per_atom": -1.68, "structure_is_from": "Alexandria"}, {"formula": "La3Ga2", "space_group": "C2/c", "share_of_atoms": 0.263, "formation_energy_eV_per_atom": -0.59, "structure_is_by_analogy": true}, {"formula": "La2Ga2Te", "space_group": "R-3m", "share_of_atoms": 0.263, "formation_energy_eV_per_atom": -1.283, "structure_is_by_analogy": true}], "energy_above_that_mixture_meV_per_atom": 114}, "notes_on_the_results": {"notes": ["Through its 4 Te, La1 shares edges with 4 La, and corners with 12 La (La–Te–La 90 to 180°). Through its 2 Te, La2 shares corners with 10 La (La–Te–La 90 to 180°). That count leaves out Ga.", "Another structure of this formula, one from Alexandria in space group Cmcm, lies 78 meV per atom below the crystal. That structure has a formation energy of −1.252 eV per atom and 31.1 Å³ per atom, and is listed with 8 atoms in its primitive cell. On its own mesh of k-points, that structure's gap is zero in r²SCAN+rVV10 (a full calculation may find another magnetic order, and a gap that differs by about 1 eV).", "No lower state came from starting with parallel or opposed spins."], "on_the_method": {"known_error": "On compounds with a large volume per atom in our tests, it missed measured formation enthalpies by 0.06 eV per atom and volumes by 1.7% on average. Its competing phases and elements may have used any of our builds. Put on one zero, their energies agreed within 0.13 meV per atom in nine of ten, but about one magnetic run in fifty ended in another state."}}, "run_times": {"relaxation_and_ground_state": ["The learned potential PET-MAD, first guess at the structure, which DFT may not use (4 atoms): 8 s on 4 vCPUs (AMD EPYC).", "r²SCAN+rVV10 single point, 9 runs: from 8 s (4 atoms, 256 k-points, light settings) to 23 s (8 atoms, 128 k-points, spin-polarised, light settings) on 4 vCPUs (Intel Xeon), summing to 2.1 min.", "r²SCAN+rVV10 relaxation (4 atoms, 256 k-points, 4 steps): 18 s on 4 vCPUs (Intel Xeon).", "r²SCAN+rVV10 relaxation (4 atoms, 1,694 k-points, 4 steps): 10 s on 16 vCPUs (Intel Xeon).", "r²SCAN+rVV10 single point with band energies (4 atoms, 360 k-points, bands at 186 k-points): 10 s on 4 vCPUs (Intel Xeon).", "r²SCAN+rVV10 single point with density of states (4 atoms, 1,521 k-points): 9 s on 16 vCPUs (Intel Xeon).", "r²SCAN+rVV10+SOC single point with density of states (4 atoms, 1,521 k-points): 30 s on 16 vCPUs (Intel Xeon).", "Together these used 24 vCPU-minutes."]}}